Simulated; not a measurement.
{"formula": "Sr2TeO5", "space_group": "Cmcm", "property": "orbital make-up of the electronic states", "method": {"name": "r²SCAN, with Löwdin's projections of the states", "program": "our DFT code", "known_error": "In our tests on 61 crystals, our DFT code and VASP agreed within 0.05 eV on a centre and 1 point on a share nine times in ten, but another choice of orbitals often changes a share by 10 to 60% of itself, and typically moves a centre by 0.1 eV, or by 0.3 for an early metal's d and 0.7 for a metal's p."}, "notes": ["Our DFT code projects the states on free atoms' orbitals, made orthogonal by Löwdin's method, and our own script averages over energy, so counts and shares are approximate.", "A shell's centre is the mean energy of the middle 80% of its filled states, over all its element's atoms, and its marks are the means around their 10% and 90% points. Its count includes its share of the bonds, so a formally empty shell has one too.", "What a shell has below the lowest energy that is counted, as in the 2s bands of N, O and F, is left out, so its count can be short.", "Energies are from the valence-band top, and states are counted down to −12 eV, or −17 for Te 5s. A shell may have gaps between its marks, so its centre is a mean and needn't be a level. Weight in a distant band can pull a mark far out, and the centre too.", "The shares of the highest filled and the lowest empty state are means over any states that are degenerate with them. Those within 0.3 eV can differ, since a flatter band nearby can outweigh that state.", "The rest of the states lies in shells that aren't named, such as most elements' outer s, or in no orbital, as between the atoms. At the lowest empty state it is so large that the named shells are a poor description. Most metals' empty p shells aren't projected on, so their neighbours' counts and shares take in part of that weight.", "The empty d shell of Sr is projected on for the shares, and not for the counts.", "The d shell of Sr is wide enough to take in part of the neighbours' states, so its weight in the filled states can be too high.", "These states are calculated without spin–orbit coupling, which would split Te 5p.", "The remaining notes are on the crystal's structure and ground state.", "The gap in r²SCAN is typically 20 to 30% too narrow, by our tests."], "structure": {"cell": {"a": 4.074, "b": 12.224, "c": 10.902}, "sites": [["Sr", "8f", 0, 0.1398, 0.0753], ["Te", "4c", 0, 0.841, 0.25], ["O", "4c", 0, 0.3123, 0.25], ["O", "8f", 0, 0.0513, 0.627], ["O", "8f", 0, 0.2674, 0.6211]], "relaxed_in": "r²SCAN", "starting_structure": "a calculated one from the Alexandria database"}, "values": {"filled_shells": {"Te 5s": {"electrons_per_atom": 0.7, "centre_eV": -8.92, "lower_mark_eV": -11.1, "upper_mark_eV": -7.4}, "Te 5p": {"electrons_per_atom": 1.3, "centre_eV": -4.73, "lower_mark_eV": -6.5, "upper_mark_eV": -3.2}, "O 2p": {"electrons_per_atom": 5.1, "centre_eV": -1.78, "lower_mark_eV": -4.8, "upper_mark_eV": -0.4}}, "shares_within_0.3_eV_of_the_valence_band_top_percent": {"O 2p": 96, "Sr 4d": 2, "the rest": 2}, "shares_within_0.3_eV_of_the_conduction_band_bottom_percent": {"O 2p": 35, "Te 5s": 24, "Sr 4d": 6, "the rest": 35}, "shares_of_the_highest_filled_state_percent": {"O 2p": 98, "Sr 4d": 1, "the rest": 1}, "shares_of_the_lowest_empty_state_percent": {"O 2p": 31, "Te 5s": 21, "Sr 4d": 5, "the rest": 43}}, "ground_state": {"method": "r²SCAN", "program": "our DFT code", "energy_above_hull_meV_per_atom": 120, "magnetic_order": "none"}, "run_times": {"this_property": ["Our DFT code, r²SCAN single point with density of states, 2 runs (16 atoms, 147 k-points, 980-point k-mesh for the density of states): 24 to 32 s each on 16 vCPUs.", "Of these, the runs added for the analysis of the shells (methods run: r²SCAN) used 6.4 vCPU-minutes.", "Of these, the runs added for the analysis of the band edges (methods run: r²SCAN) used 8.5 vCPU-minutes.", "A calculation may also rest on runs that weren't added for it."]}}